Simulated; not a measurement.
{"material": "amorphous Si₈₆Ca₁₄ oxynitride with 25% N", "nominal_atomic_percent": {"Ca": 5.28, "N": 15.58, "O": 46.73, "Si": 32.41}, "how_its_cells_were_made": "The learned potential PET-MAD-S 1.6 cooled 6 melts of about 102 atoms (starting temperature 3700 to 4200 K) at 82 to 93 K/ps, with its pressure corrected to DFT's, to 45% of their starting temperature, and then to 300 K in a few ps. VASP, in r²SCAN+rVV10 without spin, then relaxed each glass's atoms and volume at 0 K. Springs kept the hot anions from pairing. So fast a quench leaves more disorder than a real glass has, and the composition may really crystallise or unmix.", "cell": "Number 4 of 6. One cell's values scatter about the glass's.", "atoms_in_the_cell": {"Ca": 6, "N": 16, "O": 48, "Si": 33}, "structure": {"method": "A learned potential's quench, last relaxed in r²SCAN+rVV10 by our DFT code.", "cubic_cell_side_angstrom": 11.351, "positions_angstrom": {"Ca": [[7.52, 10.11, 1.55], [2.36, 10.32, 10.78], [11.31, 4.85, 1.05], [6.57, 4.89, 1.11], [4.8, 8.55, 0.98], [5.25, 2.96, 3.93]], "N": [[11.01, 9.98, 7.51], [2.76, 3.33, 9.58], [2.29, 10.43, 6.44], [0.68, 0.89, 5.95], [1.27, 2.91, 0.71], [8.41, 10.69, 6.58], [8.56, 6.17, 1.55], [4.43, 6.26, 0.35], [3.82, 10.38, 8.91], [0.83, 1.65, 3.31], [9.65, 4.94, 10.6], [8.86, 9.07, 9.06], [9.45, 8.15, 6.24], [7.41, 3.06, 11.21], [4.78, 5.09, 2.83], [3.35, 1.42, 7.5]], "O": [[4.89, 3.68, 7.81], [6.79, 9.12, 11.02], [5.37, 6.2, 7.31], [9.9, 7.76, 11.22], [5.67, 11.27, 7.1], [3.88, 3.68, 0.71], [4.98, 7.3, 4.53], [11.2, 7.34, 8.13], [2.59, 3.58, 3.75], [0.35, 4.54, 8.67], [10.85, 3.3, 5.17], [3.13, 1.37, 4.88], [3.32, 1.29, 11.28], [11.33, 9.63, 4.89], [2.79, 5.15, 7.58], [9.45, 10.41, 0.03], [9.72, 1.77, 10.63], [4.56, 4.74, 5.45], [3.69, 1.56, 2.5], [5.06, 1.55, 9.22], [8.94, 9.93, 4.02], [10.01, 7.61, 3.52], [5.84, 0.9, 1.03], [10.29, 3.06, 1.9], [2.74, 8.24, 11.25], [3.83, 10.53, 1.2], [4.18, 8.49, 6.98], [4.21, 7.27, 9.3], [7.69, 6.81, 10.28], [6.76, 2.91, 2.42], [6.4, 9.2, 5.45], [1.99, 8.61, 8.36], [7.51, 7.16, 3.98], [0.13, 9.34, 10.0], [6.44, 8.33, 8.4], [11.11, 0.6, 1.16], [0.36, 5.09, 3.48], [2.22, 5.42, 1.85], [8.34, 0.89, 1.36], [2.7, 6.12, 4.34], [10.99, 5.88, 5.83], [9.18, 5.18, 4.04], [2.08, 5.89, 10.1], [9.2, 3.34, 8.81], [7.07, 0.32, 4.8], [6.1, 9.0, 2.78], [9.73, 1.04, 4.56], [9.37, 5.72, 7.83]], "Si": [[8.67, 11.28, 4.94], [4.35, 4.98, 7.06], [3.13, 9.52, 7.65], [7.09, 2.03, 1.13], [8.86, 3.18, 10.42], [5.05, 7.61, 8.01], [10.07, 4.71, 8.91], [2.71, 2.84, 11.26], [7.36, 8.35, 9.73], [2.46, 1.96, 3.52], [3.82, 5.16, 1.42], [4.56, 0.33, 8.25], [10.22, 6.77, 6.94], [6.27, 8.21, 4.16], [9.68, 0.66, 0.43], [4.22, 0.71, 1.17], [4.33, 5.88, 4.23], [1.95, 4.74, 8.96], [9.32, 9.5, 7.41], [6.72, 10.64, 6.09], [2.41, 0.81, 6.25], [3.31, 6.9, 10.6], [3.96, 2.6, 8.58], [9.95, 8.76, 4.67], [0.43, 8.8, 8.47], [8.78, 6.53, 3.17], [10.61, 4.81, 4.66], [0.58, 10.5, 6.16], [0.21, 2.12, 1.72], [1.96, 5.04, 3.41], [9.92, 9.17, 10.43], [8.93, 6.41, 11.29], [11.19, 1.75, 4.73]]}}, "density": {"method": "The volume that VASP's r²SCAN+rVV10 gave after the learned potential's quench.", "known_error": "It was 4% from the measured density (root mean square) in 45 oxide glasses and dense films.", "g_per_cm3": 2.45}, "thermal_conductivity": {"method": "Calculated by the harmonic theory of Allen and Feldman, in r²SCAN+rVV10 without spin, by our plane-wave PAW DFT code. That relaxed the cell's atoms again at its volume, to 0.003 eV/Å, and found its force constants by perturbation theory, at 500 eV and Γ. They were interpolated to 4×4×4 wavevectors, with the long-ranged forces of the Born charges. A mode's diffusivity sums its couplings to the others by the heat flux, and we gave that sum's delta function a Gaussian's standard deviation of 1.5 meV, which is four spacings of the lower half of the modes. The modes have Bose–Einstein statistics, and the structure is frozen at every temperature. Anharmonicity, the long free paths of sound waves, any electrons' heat and a film's interfaces are left out.", "known_error": "It usually reads low, and it failed its check on films. For about 55 bulk oxide glasses at room temperature, it gave a median 0.8 of the measured value, and 0.65 to 1.1 for eight in ten. About a quarter of those were measured as diffusivities, which we multiplied by our own heat capacities. For 19 oxide and nitride films the median was 0.8 too, but that range was 0.5 to 1.6, and it predicted the changes between one laboratory's films no better than assuming none. In–Zn and In–Ga–Zn oxides read 0.45 to 0.75, and no oxide of Hf or Zr could be checked. Other temperatures are nearly unchecked, and the cold values can be much lower still, as Si₃N₄'s was at 100 K.", "cautions": ["Some of these results are doubtful; see the notes after them."], "at_300_k_w_per_m_k": 0.867, "along_x_y_and_z_at_300_k_w_per_m_k": [0.832, 0.926, 0.842], "by_temperature_w_per_m_k": {"100 K": 0.399, "150 K": 0.577, "200 K": 0.703, "250 K": 0.796, "300 K": 0.867, "400 K": 0.965, "500 K": 1.03, "600 K": 1.07}, "notes_on_the_results": {"cautions": ["In this cell, some interpolated modes away from Γ are imaginary, and are left out."]}}, "dielectric_response": {"method": "Perturbation theory in r²SCAN+rVV10 by our DFT code, on a shifted 2×2×2 mesh, with the ions' part from the harmonic modes at Γ. One soft mode can dominate that part in a cell.", "known_error": "These weren't themselves checked against measurements. In 356 oxide cells both constants were a median 2% above those of a method in VASP, whose static constant erred by about 25% against measured oxides. That one was 1.6 to 1.8 times too high for five of nine films with much La or Zr, and only 0.4 to 0.6 of the four highest measured constants, those of Nb₂O₅, SrTa₂O₆, LaLuO₃ and a bismuth borate.", "electronic_dielectric_constant": 2.57, "static_dielectric_constant": 7.84, "mean_born_charges_e": {"Ca": 2.28, "N": -2.05, "O": -1.73, "Si": 3.1}}, "run_times": ["r²SCAN+rVV10 relaxation, perturbation theory with a field and Allen–Feldman sums in our DFT code (103 atoms): 462 s on 16 vCPUs (AMD EPYC)."]}